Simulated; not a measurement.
{"formula": "Zr2Ti3Ni4", "space_group": "P2_1/c", "property": "plasma frequency and Fermi velocity", "method": {"name": "r²SCAN", "program": "The DFT code and BoltzTraP2 26.3.1", "known_error": "In our tests on 28 metals, its plasma frequencies missed the measured ones by 13% in the median and were mostly too high, most of all in the magnets Fe and FeSn, at 1.7 and 2.6 times the measured."}, "notes": ["BoltzTraP2 interpolated the bands from 12375 irreducible k-points. The sums over the Fermi surface are at 300 K, without spin–orbit coupling. The plasma frequency is Drude's, unscreened. All electrons are taken to have one mean free path λ, which isn't calculated. Correlations that make electrons heavier are left out."], "values": {"plasma_frequency_eV": 1.73, "rms_fermi_velocity_1e5_m_per_s": 1.41, "resistivity_times_mean_free_path_1e-16_ohm_m2": 25.5, "lowest_plasma_frequency_eV": 1.69, "highest_plasma_frequency_eV": 1.78, "resistivity_times_mean_free_path_along_best_axis_1e-16_ohm_m2": 24.0, "resistivity_times_mean_free_path_along_worst_axis_1e-16_ohm_m2": 26.7}, "structure": {"cell": {"a": 7.476, "b": 5.996, "c": 6.542, "beta": 109.31}, "sites": [["Zr", "4e", 0.3069, 0.171, 0.4341], ["Ti", "2a", 0, 0, 0], ["Ti", "4e", 0.2617, 0.6706, 0.2746], ["Ni", "4e", -0.0007, 0.1254, 0.6375], ["Ni", "4e", 0.4364, 0.5444, 0.6536]], "relaxed_in": "r²SCAN", "starting_structure": "a calculated one from the Alexandria database"}, "ground_state": {"method": "r²SCAN", "program": "dft", "energy_above_hull_meV_per_atom": 43, "magnetic_order": "none"}, "notes_on_the_results": {"notes": ["The plasma frequency is 1.78 eV along b, 1.72 at 16° from the normal to the ab plane and 1.69 at 16° from a, with a root mean square of 1.73. On their own k-mesh, these sums have 0.88 states per eV and atom at the Fermi level.", "The resistivity times λ is 24.0 × 10⁻¹⁶ Ω m² along b, 26.0 at 19° from the normal to the ab plane and 26.7 at 19° from a, with a harmonic mean of 25.5."]}, "run_times": {"this_property": ["r²SCAN single point with band energies, 37 runs (18 atoms, 160 k-points): from 26 s (bands at 88 k-points) to 3.1 min (bands at 638 k-points) on 16 vCPUs, summing to 61 min.", "BoltzTraP2, band interpolation and Boltzmann transport, 4 runs (18 atoms, 12 bands): from 3 s (88 irreducible k-points) to 11 s (1,536 irreducible k-points) on 4 vCPUs (AMD EPYC), summing to 21 s.", "BoltzTraP2, band interpolation and Boltzmann transport, 2 runs (18 atoms, 12 bands): 48 s (4,465 irreducible k-points) and 8.5 min (12,375 irreducible k-points) on 32 vCPUs.", "Together these used 21 vCPU-hours."]}}